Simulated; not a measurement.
{"material": "amorphous SiO₂/largely crystalline HfO₂ with an oxide layer of 50% Nd and 50% W", "family": "dipole layers between amorphous silica and largely crystalline hafnia", "design": {"dopant": "W", "codopant": "Nd", "share": 50}, "added_cations_1e14_per_cm2": {"Nd": 3.63, "W": 3.63}, "method": "Learned potentials made this structure. NEP89 quenched the two films, and PET-MAD relaxed them, and then, with every mass set to 25 u, melted the middle of the stack at 5000 K, held it at 3200 K for 4.5 ps, cooled it to 1400 K in 9 ps and then to 100 K, and relaxed it. r²SCAN in our DFT code at 500 eV (PAW, Γ point, dipole correction) then relaxed it for up to 12 steps, towards 0.12 eV/Å. Atoms tagged 0 stayed where the potentials put them, and those tagged 2 moved as one body. The undoped stacks' and crystalline oxides' values were calculated beforehand in our DFT code, with the same PAW files. A threshold shift is the vacuum step of a blank, which is the same stack with a layer of HfO₂, less this stack's. The learned potential is poor for open 4f shells, so it melted La in place of Nd, and only the DFT relaxation tells the two apart. There Nd is trivalent, with its 4f electrons held in the core, so their levels are left out of the gap.", "check_against_measurements": "This method missed its check: for six elements, differences between mean shifts were 0.32 V off, where 0.25 was allowed and predicting no change gives 0.44. That supports a large change's direction, and not its size. The other quantities are unchecked. No measured shift was compared for Nd. No measured shift was compared for W.", "limits": "There is no silicon channel, gate metal or fixed charge, and the layer was put at the interface by hand. The potentials have no explicit long-range electrostatics. PET-MAD's energies favour large dipoles more than r²SCAN's do, so it probably exaggerates differences between layers. The slab's free faces can set its gap. The melt's height is fixed by an assumed volume for each oxide, which the added thickness mostly repeats.", "note": "This is one small glass. Its step scatters from glass to glass by 0.6 to 1.2 V, depending on the layer, so only the mean of many is a prediction. A state's shares are as our DFT code divides it among the atoms, and another division would give other shares.", "caution": "Some of these results are doubtful; see the notes after them.", "zero_of_the_shifts": "The blank only adds HfO₂ to HfO₂, which should shift nothing, yet its vacuum step lies 0.26 ± 0.05 V from that of the stack with no layer, for an unknown cause. So the zero of these shifts is unsure by about that much, and those from the blank were mostly more negative than the measured ones.", "threshold_shift_of_all_cells_V": {"mean": -0.322, "standard_error": 0.081, "cells": 128, "mean_from_the_stack_with_no_layer": -0.058}, "r2SCAN": {"vacuum_step_hafnia_less_silica_eV": -1.765, "slab_gap_eV": 3.426, "highest_filled_state_shares": {"O": 0.95, "Si": 0.02, "Hf": 0.0, "W": 0.0, "Nd": 0.02}, "lowest_empty_state_shares": {"O": 0.38, "Si": 0.0, "Hf": 0.05, "W": 0.54, "Nd": 0.03}, "threshold_shift_V": 0.758, "largest_force_left_eV_per_angstrom": 0.118, "dopants": {"Nd": {"effective_coordination_number": 6.33, "oxygen_bond_angstrom": 2.411, "share_of_its_oxygens_on_Si": 0.27, "share_of_its_oxygens_on_Hf": 0.41}, "W": {"effective_coordination_number": 4.03, "oxygen_bond_angstrom": 1.81, "share_of_its_oxygens_on_Si": 0.0, "share_of_its_oxygens_on_Hf": 0.5}}, "Si_O_Si_bridges": 47, "oxygens_on_one_Si": 3, "O_O_bonds": 0}, "structure_from_the_learned_potentials": {"cell_angstrom": [10.5, 10.5, 30.0], "elements": "O Si O Si O O O O O O Si O Si O O O O Si O Si O O O Si O O Si O O O O Si Si Si O O Si O Si O O O O O O O Si Si Si O Si O Si Si O Si O O O O Si O Si Si O O O O O O Si O O Hf O O Hf Hf Hf Hf O Hf O O Hf O Hf Hf Hf Hf O Hf O O O Hf O O Hf Hf O O O O O O O O O O O Hf Hf O O O O O Hf O Hf Hf O Hf Hf O O O Hf O O O O O O O Hf O O O O O O O O O O O W O O Nd O Nd O O O O W O Nd O O O W O Nd O W O", "tags": "01110011101001001010010001100110000011100011000111010000011110111111101121121222211212222111122112211222212212121121222121121112222112111112121111111111111111111111111111", "positions_angstrom": [[3.092, 1.121, 7.565], [0.293, 8.733, 11.278], [5.391, 5.819, 9.706], [5.796, 9.105, 10.66], [2.183, 6.984, 5.774], [3.866, 6.94, 7.814], [1.689, 2.319, 9.494], [10.163, 8.255, 9.844], [2.717, 0.997, 11.634], [9.058, 6.115, 8.483], [3.001, 9.908, 11.034], [5.565, 9.463, 7.407], [1.804, 0.98, 8.53], [0.193, 5.785, 10.452], [3.583, 2.873, 5.751], [0.832, 9.074, 6.412], [9.28, 1.46, 9.943], [8.568, 6.41, 6.973], [2.055, 10.287, 9.578], [7.041, 9.083, 7.968], [3.903, 4.361, 8.048], [10.305, 7.604, 12.353], [1.005, 6.893, 8.086], [4.42, 4.039, 6.534], [9.868, 6.897, 6.083], [5.645, 7.72, 11.524], [6.776, 1.191, 11.819], [9.535, 0.22, 5.404], [8.294, 2.97, 8.034], [0.395, 2.186, 11.848], [4.382, 9.618, 10.131], [8.001, 0.454, 5.937], [0.483, 0.132, 6.139], [3.167, 1.306, 5.96], [6.786, 10.088, 5.199], [8.024, 4.979, 6.35], [2.891, 5.142, 11.622], [7.065, 5.69, 11.847], [8.141, 4.507, 12.193], [7.524, 7.674, 7.215], [7.779, 2.079, 5.758], [0.487, 0.898, 7.586], [6.922, 8.851, 9.536], [9.563, 5.114, 12.684], [7.997, 10.326, 7.466], [5.934, 3.531, 6.74], [3.774, 6.914, 6.17], [8.137, 2.584, 9.65], [1.845, 2.28, 11.098], [1.9, 8.728, 11.411], [7.532, 3.424, 6.682], [4.393, 5.51, 12.154], [3.947, 5.738, 8.921], [5.308, 9.598, 5.81], [4.627, 8.132, 5.458], [0.841, 7.464, 6.562], [4.285, 0.281, 5.392], [6.76, 1.858, 10.302], [6.563, 10.06, 11.728], [10.171, 10.149, 11.696], [9.69, 1.157, 11.486], [4.343, 5.45, 5.706], [10.354, 6.758, 9.22], [5.639, 6.101, 11.277], [8.357, 3.802, 10.714], [1.714, 5.757, 12.536], [2.695, 3.537, 11.646], [2.845, 5.719, 10.094], [8.332, 1.341, 12.39], [1.712, 0.873, 5.328], [0.187, 6.06, 12.062], [2.115, 1.77, 17.22], [3.727, 3.128, 22.794], [6.417, 8.509, 19.499], [5.04, 6.914, 15.622], [8.928, 8.375, 24.749], [1.094, 4.965, 19.538], [10.224, 3.124, 24.377], [2.313, 8.376, 23.276], [4.976, 3.124, 24.378], [6.448, 10.124, 22.986], [7.877, 9.996, 16.761], [6.331, 8.806, 17.361], [8.977, 6.623, 22.791], [9.24, 10.064, 20.733], [8.927, 1.377, 24.748], [10.224, 6.623, 24.376], [10.226, 10.123, 24.378], [7.562, 1.374, 23.273], [3.95, 3.38, 20.739], [2.53, 8.371, 21.196], [6.85, 1.358, 19.257], [2.864, 1.458, 21.028], [8.976, 10.123, 22.791], [3.679, 8.377, 24.752], [6.654, 4.707, 19.15], [10.473, 1.187, 20.721], [3.678, 4.881, 24.753], [2.312, 4.877, 23.277], [3.716, 6.765, 20.542], [7.671, 7.08, 14.876], [0.869, 4.874, 24.799], [3.678, 1.377, 24.751], [8.928, 4.876, 24.75], [1.199, 6.626, 22.988], [2.84, 3.248, 19.024], [8.978, 3.124, 22.79], [6.121, 8.373, 24.797], [10.129, 6.201, 18.878], [6.45, 3.124, 22.988], [2.467, 10.124, 19.161], [4.976, 10.123, 24.378], [1.484, 1.444, 19.281], [7.799, 8.455, 21.165], [6.12, 1.374, 24.8], [5.412, 10.449, 19.64], [1.199, 3.124, 22.99], [1.199, 10.126, 22.989], [7.563, 4.874, 23.273], [7.896, 1.359, 21.085], [2.311, 1.376, 23.277], [9.04, 6.623, 20.595], [10.309, 4.92, 21.06], [7.562, 8.375, 23.274], [3.722, 9.968, 20.693], [2.535, 4.895, 21.148], [7.994, 3.13, 19.06], [3.727, 10.125, 22.793], [4.975, 6.623, 24.377], [6.448, 6.624, 22.986], [3.728, 6.627, 22.793], [7.795, 4.762, 21.029], [2.675, 4.513, 16.422], [0.87, 8.374, 24.801], [7.466, 5.347, 17.233], [2.73, 7.748, 16.848], [9.267, 3.108, 20.659], [2.29, 6.528, 19.154], [9.363, 0.89, 15.851], [0.87, 1.374, 24.801], [5.002, 5.159, 20.348], [6.12, 4.873, 24.799], [9.933, 5.769, 15.851], [5.61, 2.729, 19.975], [8.01, 10.034, 19.064], [4.39, 9.516, 15.631], [4.707, 7.506, 18.65], [5.746, 1.632, 12.978], [8.506, 6.561, 16.347], [9.056, 8.224, 17.051], [1.122, 9.617, 15.923], [7.043, 2.189, 14.938], [10.225, 8.398, 20.363], [3.522, 0.81, 13.992], [0.248, 3.162, 19.182], [5.075, 4.021, 17.759], [7.115, 10.188, 14.955], [7.583, 3.709, 13.451], [0.655, 0.761, 16.203], [0.183, 0.364, 18.094], [0.915, 8.31, 18.237], [7.352, 6.672, 19.404], [6.962, 1.231, 17.259], [1.383, 1.55, 14.762], [3.586, 3.242, 17.079], [4.435, 2.376, 15.707], [5.888, 8.546, 13.914], [5.044, 8.311, 20.961], [4.451, 8.067, 16.785], [3.905, 9.614, 12.604]]}, "structure_after_r2SCAN": {"cell_angstrom": [10.5, 10.5, 30.0], "elements": "O Si O Si O O O O O O Si O Si O O O O Si O Si O O O Si O O Si O O O O Si Si Si O O Si O Si O O O O O O O Si Si Si O Si O Si Si O Si O O O O Si O Si Si O O O O O O Si O O Hf O O Hf Hf Hf Hf O Hf O O Hf O Hf Hf Hf Hf O Hf O O O Hf O O Hf Hf O O O O O O O O O O O Hf Hf O O O O O Hf O Hf Hf O Hf Hf O O O Hf O O O O O O O Hf O O O O O O O O O O O W O O Nd O Nd O O O O W O Nd O O O W O Nd O W O", "tags": "01110011101001001010010001100110000011100011000111010000011110111111101121121222211212222111122112211222212212121121222121121112222112111112121111111111111111111111111111", "positions_angstrom": [[3.092, 1.121, 7.565], [0.271, 8.756, 11.285], [5.395, 5.877, 9.679], [5.754, 9.128, 10.614], [2.183, 6.984, 5.774], [3.866, 6.94, 7.814], [1.678, 2.344, 9.458], [10.149, 8.267, 9.848], [2.662, 1.035, 11.586], [9.058, 6.115, 8.483], [2.982, 9.934, 11.02], [5.565, 9.463, 7.407], [1.804, 0.98, 8.53], [0.236, 5.813, 10.448], [3.583, 2.873, 5.751], [0.832, 9.074, 6.412], [9.224, 1.425, 9.912], [8.568, 6.41, 6.973], [2.025, 10.288, 9.57], [7.041, 9.083, 7.968], [3.903, 4.361, 8.048], [10.314, 7.614, 12.357], [1.005, 6.893, 8.086], [4.42, 4.039, 6.534], [9.868, 6.897, 6.083], [5.611, 7.773, 11.533], [6.72, 1.271, 11.729], [9.535, 0.22, 5.404], [8.294, 2.97, 8.034], [0.334, 2.211, 11.783], [4.341, 9.617, 10.078], [8.001, 0.454, 5.937], [0.483, 0.132, 6.139], [3.167, 1.306, 5.96], [6.786, 10.088, 5.199], [8.024, 4.979, 6.35], [2.934, 5.15, 11.627], [7.172, 5.824, 11.668], [8.183, 4.603, 12.074], [7.524, 7.674, 7.215], [7.779, 2.079, 5.758], [0.487, 0.898, 7.586], [6.907, 8.837, 9.531], [9.615, 5.11, 12.643], [7.997, 10.326, 7.466], [5.934, 3.531, 6.74], [3.774, 6.914, 6.17], [8.139, 2.603, 9.622], [1.79, 2.322, 11.06], [1.878, 8.771, 11.424], [7.532, 3.424, 6.682], [4.463, 5.482, 12.122], [3.947, 5.738, 8.921], [5.308, 9.598, 5.81], [4.627, 8.132, 5.458], [0.841, 7.464, 6.562], [4.285, 0.281, 5.392], [6.719, 1.948, 10.231], [6.519, 10.137, 11.642], [10.114, 10.161, 11.716], [9.634, 1.166, 11.46], [4.343, 5.45, 5.706], [10.352, 6.772, 9.22], [5.677, 6.154, 11.245], [8.42, 3.836, 10.639], [1.769, 5.795, 12.536], [2.671, 3.548, 11.649], [2.86, 5.716, 10.1], [8.258, 1.41, 12.33], [1.712, 0.873, 5.328], [0.238, 6.083, 12.06], [1.979, 2.268, 16.892], [3.625, 3.661, 22.46], [6.317, 9.018, 19.221], [4.96, 7.314, 15.411], [8.825, 8.907, 24.414], [0.969, 5.5, 19.183], [10.122, 3.656, 24.042], [2.211, 8.909, 22.942], [4.874, 3.657, 24.044], [6.346, 10.657, 22.652], [7.866, 10.406, 16.522], [6.298, 9.223, 17.102], [8.874, 7.156, 22.457], [9.158, 10.584, 20.411], [8.825, 1.909, 24.414], [10.122, 7.156, 24.042], [10.123, 10.656, 24.043], [7.459, 1.906, 22.939], [3.824, 3.9, 20.39], [2.417, 8.902, 20.869], [6.739, 1.855, 18.954], [2.738, 1.982, 20.687], [8.874, 10.655, 22.457], [3.576, 8.909, 24.418], [6.55, 5.198, 18.844], [10.366, 1.72, 20.391], [3.576, 5.413, 24.418], [2.21, 5.41, 22.943], [3.594, 7.283, 20.222], [7.65, 7.462, 14.694], [0.766, 5.407, 24.465], [3.576, 1.91, 24.417], [8.826, 5.408, 24.415], [1.097, 7.158, 22.654], [2.744, 3.757, 18.659], [8.876, 3.657, 22.456], [6.019, 8.906, 24.462], [9.996, 6.732, 18.51], [6.347, 3.656, 22.654], [2.352, 10.625, 18.825], [4.873, 10.656, 24.044], [1.364, 1.952, 18.936], [7.711, 8.979, 20.849], [6.018, 1.906, 24.465], [5.294, 10.955, 19.306], [1.097, 3.657, 22.655], [1.097, 10.659, 22.654], [7.46, 5.406, 22.939], [7.795, 1.871, 20.767], [2.209, 1.908, 22.943], [8.942, 7.159, 20.256], [10.201, 5.467, 20.709], [7.459, 8.907, 22.939], [3.606, 10.489, 20.36], [2.41, 5.416, 20.805], [7.894, 3.62, 18.752], [3.625, 10.658, 22.459], [4.873, 7.156, 24.043], [6.346, 7.156, 22.652], [3.626, 7.16, 22.458], [7.693, 5.275, 20.708], [2.685, 4.94, 15.962], [0.768, 8.907, 24.466], [7.438, 5.783, 17.005], [2.649, 8.246, 16.568], [9.165, 3.624, 20.329], [2.154, 7.08, 18.841], [9.275, 1.361, 15.518], [0.768, 1.906, 24.466], [4.87, 5.668, 20.004], [6.018, 5.406, 24.464], [9.917, 6.147, 15.612], [5.504, 3.233, 19.685], [7.908, 10.532, 18.782], [4.397, 9.965, 15.39], [4.6, 8.001, 18.387], [5.63, 1.735, 12.824], [8.525, 6.976, 16.15], [9.081, 8.686, 16.782], [1.015, 10.061, 15.657], [6.84, 2.41, 14.737], [10.133, 8.92, 20.021], [3.491, 1.06, 13.802], [0.148, 3.685, 18.858], [4.998, 4.47, 17.416], [7.096, 10.517, 14.734], [7.495, 3.868, 13.285], [0.561, 1.228, 15.864], [0.054, 0.843, 17.778], [0.82, 8.846, 17.91], [7.24, 7.184, 19.117], [6.912, 1.651, 16.981], [1.369, 1.923, 14.43], [3.518, 3.682, 16.732], [4.365, 2.69, 15.434], [5.862, 8.855, 13.756], [4.926, 8.835, 20.667], [4.374, 8.511, 16.536], [3.913, 9.718, 12.539]]}, "notes_on_the_results": {"known_limit": "Where our DFT code holds a lanthanide's 4f shell in the core, it uses pslibrary's PAW files with an added f projector. That projector was set by agreement with VASP, so a repeat in VASP isn't wholly independent. "}, "run_times": ["melt and quench of 2 cells with the learned potential PET-MAD, 64 runs (170 atoms): 2,180 to 5,684 s each on 4 vCPUs (AMD EPYC, Intel Xeon).", "r²SCAN relaxation in our DFT code, 128 runs (170 atoms): 143 to 1,262 s each on 16 vCPUs (AMD EPYC, Intel Xeon).", "HSE06 single point in our DFT code, 4 runs (170 atoms): 430 to 771 s each on 16 vCPUs (AMD EPYC, Intel Xeon)."]}